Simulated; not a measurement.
{"reaction": "Ge(vinyl)Cl3 → GeCl3 + vinyl", "what": "Loss of vinyl from trichloro(vinyl)germane as a radical, in the gas", "ligands": {"vinyl": "vinyl"}, "about": "Each species is calculated as one uncharged molecule in vacuum, in its lowest form found, whatever its form in a real solid, liquid or vapour. Molecules are chosen to fill series, and some have never been made.", "series": ["Loss of vinyl from M(vinyl)Cl3 as a radical, in the gas", "Loss of X from GeCl3X as a radical, in the gas", "Loss of vinyl from Ge(vinyl)Z3 as a radical, in the gas"], "method": {"program": "The DFT code, in Gaussian basis sets, with all electrons and scalar relativity (X2C).", "structures": "Shapes, conformers and spins were searched with the learned potential OrbMol-v2. The lowest few of each spin were then relaxed in PBE0-D3(BJ), which also gave the harmonic vibrations. That used x2c-TZVPPall on C and H, and the energies' basis on other atoms.", "energies": "Single points on those structures, each with a search for lower electronic states, in x2c-TZVPPall (quadruple zeta from K on) with added diffuse functions, and with no counterpoise correction. Open shells are unrestricted, and so is a singlet where that lowers it. Each species has the spin that is lowest in ωB97M-V, which is the main method. ωB97M(2) is a double hybrid.", "CCSD(T)": "On restricted Hartree–Fock orbitals, in x2c-TZVPPall, plus MP2's change on going to x2c-QZVPPall with added diffuse functions. Hf to Hg instead have cc-pwCVTZ-PP and cc-pwCVQZ-PP, with core potentials. The valence is correlated, with any shells just under it, and the rest is frozen. It isn't extrapolated to a complete basis.", "thermal_terms": "An ideal gas at 1 bar, of rigid rotors with PBE0-D3(BJ)'s unscaled harmonic vibrations. The entropy of modes under about 100 cm⁻¹ is damped by Grimme's formula. Only one conformer counts, so entropies and free energies of floppy molecules are rough. All the methods share these terms, and the spin–orbit shift.", "charges_and_bond_orders": "Intrinsic charges and spin populations come from the DFT code's own form of intrinsic atomic orbitals, and bond orders are Wiberg–Mayer indices in similar orbitals.", "spin_orbit_coupling": "Only degenerate radicals' first-order lowering is counted, from their PBE0 orbitals, or for a free atom from the DFT code's built-in PBE atom."}, "check_against_measurements": "This reaction counts as unchecked, as the check had too few cases like it. On 36 measured main-group bond enthalpies (nearly all to H, halogens or alkyls, and none of them to Ga or In), ωB97M-V is off by a mean of 10 kJ/mol (3.1%), and passes the marks that were set beforehand.", "check_of_the_search": "Of 139 random reactions that were searched again, with 2.5 times the effort and other random starts, 0 of 263 species and 2 of 32 saddles came out over 4 kJ/mol lower. The largest fall in a barrier was 41 kJ/mol (13%). The reaction enthalpies moved by a mean of 0.1 kJ/mol (0.04%). That leaves out 1 whose repeat hadn't ended.", "products_less_reactants": {"enthalpy_at_298_K_kJ_per_mol": {"ωB97M-V": 351.7, "PBE0-D3(BJ)": 341.5, "r²SCAN-D4": 322.6, "ωB97M(2)": 364.7, "CCSD(T)": 362.9}, "agreement": "The 5 values agree on its sign. They span 42 kJ/mol, or 12% of ωB97M-V's.", "its_parts_kJ_per_mol": {"ωB97M-V electronic energy": 365.5, "spin–orbit shift": 0.0, "PBE0-D3(BJ) zero-point energy": -16.9, "heating to 298 K": 3.1}, "PBE0-D3(BJ)_entropy_at_298_K_J_per_mol_K": 178, "ωB97M-V_Gibbs_energy_at_1_bar_kJ_per_mol": {"298 K": 299, "500 K": 262, "700 K": 225}, "D3(BJ)_dispersion's_part_of_PBE0's_value_kJ_per_mol": 10.9}, "the_broken_bond_in_PBE0-D3(BJ)": {"ligand": "vinyl", "distances_Å": {"Ge–C": 1.911}, "bond_order": 0.88, "relaxed_force_constant_N_per_m": 287, "ligand's_intrinsic_charge_e": -0.16, "ligand's_Bader_charge_e": -0.27, "electronic_energy_to_part_the_unrelaxed_fragments_kJ_per_mol": 368, "their_relaxation_afterwards_kJ_per_mol": {"the rest": -1, "the ligand": -12}}, "ceilings_on_the_rate": {"method": "A rough ceiling, as no path was searched: the equilibrium constant, times the rate at which the two products would rejoin if every collision of hard spheres 5 Å across did so, and at most kT/h. A barrier to rejoining, a change of spin or the need to line up makes the real rate lower, perhaps by powers of ten. It's the forward rate alone, in the high-pressure limit, so a small molecule at a reactor's pressure can be far slower, and a surface far faster. The rates aren't checked against measurements, and an error of 10 kJ/mol changes one 8-fold at 300 °C. The methods share their entropies, whose error can be tenfold too, and isn't in the spread.", "200 °C": {"log10_of_the_rate_per_s": {"ωB97M-V": -19.5, "PBE0-D3(BJ)": -18.4, "r²SCAN-D4": -16.3, "ωB97M(2)": -21.0, "CCSD(T)": -20.8}, "spread_across_methods_in_powers_of_ten": 4.7, "in_ωB97M-V": {"set_by": "the products' parting", "ΔH_kJ_per_mol": 351, "log10_of_the_prefactor_of_exp(−ΔH/RT)_per_s": 19.2}}, "300 °C": {"log10_of_the_rate_per_s": {"ωB97M-V": -12.8, "PBE0-D3(BJ)": -11.9, "r²SCAN-D4": -10.1, "ωB97M(2)": -14.0, "CCSD(T)": -13.8}, "spread_across_methods_in_powers_of_ten": 3.8, "in_ωB97M-V": {"set_by": "the products' parting", "ΔH_kJ_per_mol": 350, "log10_of_the_prefactor_of_exp(−ΔH/RT)_per_s": 19.1}}, "400 °C": {"log10_of_the_rate_per_s": {"ωB97M-V": -8.0, "PBE0-D3(BJ)": -7.3, "r²SCAN-D4": -5.8, "ωB97M(2)": -9.1, "CCSD(T)": -8.9}, "spread_across_methods_in_powers_of_ten": 3.3, "in_ωB97M-V": {"set_by": "the products' parting", "ΔH_kJ_per_mol": 349, "log10_of_the_prefactor_of_exp(−ΔH/RT)_per_s": 19.0}}}, "species": [{"species": "Ge(vinyl)Cl3", "name": "trichloro(vinyl)germane", "formula": "C2H3Cl3Ge", "spin": "singlet", "starts_relaxed": {"by the learned potential": 24, "by DFT, until clearly higher": 2}, "in_PBE0-D3(BJ)": {"bonds_to_the_centre": [{"ligand": "vinyl", "count": 1, "distances_Å": {"Ge–C": 1.911}, "bond_order": 0.88, "relaxed_force_constant_N_per_m": 287, "ligand's_intrinsic_charge_e": -0.16}, {"ligand": "Cl", "count": 3, "distances_Å": {"Ge–Cl": 2.132}, "bond_order": 0.88, "relaxed_force_constant_N_per_m": 255, "ligand's_intrinsic_charge_e": -0.29}], "angles_degrees": {"C–Ge–Cl": [111, 112], "Cl–Ge–Cl": [107, 108]}, "centre's_charge_e": {"intrinsic": 1.04, "Bader": 1.88}, "dipole_moment_D": 2.94, "highest_filled_level_eV": -8.93, "orbital_gap_eV": 7.52, "zero_point_energy_kJ_per_mol": 122.9, "entropy_at_298_K_J_per_mol_K": 392, "strongest_harmonic_infrared_bands_[cm⁻¹,km/mol]": [[403, 23], [436, 166], [543, 54], [618, 27], [1021, 41]], "atoms_Å": "Ge 0.000 0.000 0.000; C 1.083 -1.463 2.180; C -0.018 -1.188 1.497; H 2.042 -1.028 1.925; H 1.061 -2.141 3.028; H -0.978 -1.622 1.753; Cl -1.264 1.687 0.325; Cl 1.970 0.722 -0.379; Cl -0.701 -0.959 -1.771"}}, {"species": "GeCl3", "name": "germanium trichloride", "formula": "Cl3Ge", "spin": "doublet", "⟨S²⟩_in_ωB97M-V": 0.754, "starts_relaxed": {"by the learned potential": 16, "by DFT, until clearly higher": 3}, "in_PBE0-D3(BJ)": {"bonds_to_the_centre": [{"ligand": "Cl", "count": 3, "distances_Å": {"Ge–Cl": 2.149}, "bond_order": 0.96, "relaxed_force_constant_N_per_m": 230, "ligand's_intrinsic_charge_e": -0.26}], "angles_degrees": {"Cl–Ge–Cl": [109]}, "centre's_charge_e": {"intrinsic": 0.78, "Bader": 1.49}, "centre's_intrinsic_spin_population": 0.59, "dipole_moment_D": 1.15, "highest_filled_level_eV": -7.64, "orbital_gap_eV": 2.95, "zero_point_energy_kJ_per_mol": 9.8, "entropy_at_298_K_J_per_mol_K": 336, "strongest_harmonic_infrared_bands_[cm⁻¹,km/mol]": [[128, 3], [162, 4], [379, 9], [418, 183]], "atoms_Å": "Ge 0.000 0.000 0.000; Cl 1.586 -1.138 -0.899; Cl 0.638 2.044 0.179; Cl -0.378 -0.783 1.965"}}, {"species": "vinyl", "name": "vinyl radical", "formula": "C2H3", "smiles": "[CH]=C", "spin": "doublet", "⟨S²⟩_in_ωB97M-V": 0.762}], "run_times": ["search over shapes, conformers and spins, with the learned potential OrbMol-v2, 3 runs (4 to 9 atoms): 14 to 56 s each on 4 vCPUs (AMD EPYC).", "PBE0-D3(BJ) relaxations and vibrations, in the DFT code, 3 runs (4 to 9 atoms): 19 to 261 s each on 4 vCPUs (AMD EPYC).", "single points in four functionals, with PBE0's charges and bond orders, in the DFT code, 3 runs (4 to 9 atoms): 16 to 122 s each on 4 vCPUs (AMD EPYC).", "CCSD(T) in a triple-zeta basis, and MP2 in a quadruple-zeta one, in the DFT code (9 atoms): 58 s on 16 vCPUs (AMD EPYC).", "CCSD(T) in a triple-zeta basis, and MP2 in a quadruple-zeta one, in the DFT code (4 atoms): 48 s on 8 vCPUs (AMD EPYC).", "CCSD(T) in a triple-zeta basis, and MP2 in a quadruple-zeta one, in the DFT code (5 atoms): 8 s on 4 vCPUs (AMD EPYC).", "PBE0-D3(BJ) single points of the two unrelaxed fragments, in the DFT code (4 atoms): 9 s on 4 vCPUs (AMD EPYC)."]}